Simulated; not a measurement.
{"material": "amorphous Tb₀.₇Zr₀.₃O₁.₆₅ on GaAs", "family": "amorphous insulators on silicon, germanium and other cubic channels", "design": {"channel": "GaAs", "host": "Tb", "guest": "Zr", "share": 0.3, "nitrogen": 0}, "what": "one periodic stack of amorphous Tb₀.₇Zr₀.₃O₁.₆₅ and GaAs(001), with two interfaces", "formula": "Ga48Tb32Zr14As40O88", "method": "A stack is periodic, with two abrupt interfaces on GaAs(001), and has no native oxide, interlayer, hydrogen or fixed charge. Both of the channel's faces end in Ga. The insulator has just enough extra anions to take the electrons of the faces' cut bonds. The insulator was melted and quenched between the faces by the learned potential PET-MAD, with every mass set to 25 u, under restraints that keep the channel whole, its back bonds free of anions, the anions apart and the film unpolarised. Then r²SCAN relaxed it for up to about eight steps at one k-point, with the channel's inner planes held, and lined up the two sides by the potentials at their atoms. The insulator's edges are medians over 6 cells of the glass alone, which PET-MAD quenched and r²SCAN relaxed. They are from PBE0 with 1/ε∞ of exact exchange, in one snapshot of PET-MAD's zero-point and 300 K vibrations. The channel's edges are HSE06's at r²SCAN's lattice, with the valence edge raised as spin–orbit coupling raises r²SCAN's. The code is our DFT code, but for the channel's lattice and spin–orbit shift and the glass's ε∞, which are VASP's.", "check_against_measurements": {"summary": "This method failed its check, against internal photoemission from one group on 12 channels and photoemission from seven groups on silicon. Between channels, a change in the insulator's conduction edge over the channel's valence edge was 0.68 eV off (root mean square), where 0.5 was allowed and predicting no change gives 0.70. A change of insulator was 0.69 eV off for electrons, against 0.64, and 0.87 for holes, against 0.92. Without silica, both were about twice as far off as predicting no change. Against internal photoemission, the conduction edges of insulators other than silica lay 0.5 eV too low on silicon, on average, and 0.5 eV too high on germanium. Barriers for holes were 0.7 eV too high on average, and Al₂O₃'s and HfO₂'s on silicon 0.9 to 2.3 eV too high. Nine of the alloy channels weren't compared, SiGe among them. The channel's gap, which the barrier for electrons subtracts, is unchecked, as are the density, the permittivity and the bonds.", "properties": {}}, "known_limit": "Where our DFT code holds a lanthanide's 4f shell in the core, it uses pslibrary's PAW files with an added f projector. That projector was set by agreement with VASP, so a repeat in VASP isn't wholly independent.", "caveats": ["The potential feels no long-range field, and it sets where the ions near the interface end up, and so the interface's dipole. Melting eight pairs again in r²SCAN moved their mean barriers by up to 0.7 eV, and the standard errors leave that out.", "A stack has a gap if r²SCAN gives it over 0.3 eV at its one k-point. The others are averaged in, and the mean is unsound if they are the majority.", "The learned potential treated Tb as Y. DFT has Tb with its 4f shell in the core, so the edges leave out any 4f levels.", "By our own rule, a cell is partly crystallised if its cations' strongest Bragg peak is over half a perfect crystal's. Glassy ones have 0.15 to 0.4 of it, and some lie between.", "The hybrid's gaps of these glasses can miss those of real films by about 2 eV either way. Silica's is 9.9 eV against a measured 8.9 (Afanas'ev and Stesmans, 2000)."], "this_stack": {"electron_barrier_ev": 1.799, "hole_barrier_ev": 2.679, "r2scan_gap_at_one_k_point_ev": 1.568}, "mean_of_all_stacks": {"electron_barrier_ev": 1.912, "hole_barrier_ev": 2.565, "percent_with_a_gap": 100.0}, "partly_crystallised": false, "strongest_bragg_peak_of_the_cations": 0.295, "mean_atom_of_the_channel_faces": {"bonds_to_insulator_anions": 2.062, "bonds_to_insulator_cations": 0.0, "bonds_along_the_face": 0.0, "share_with_under_four_bonds": 0.062}, "largest_force_left_ev_angstrom": 0.093, "quench_ps": 13.8, "structure_from_learned_potential": {"lattice_angstrom": [[11.336, 0.0, 0.0], [0.0, 11.336, 0.0], [0.0, 0.0, 31.289]], "sites_fractional": [["Ga", 0.9715, 0.9808, 0.4606], ["Ga", 0.2701, 0.2535, 0.4513], ["Ga", 0.9944, 0.4695, 0.4495], ["Ga", 0.2661, 0.801, 0.488], ["Ga", 0.5151, 0.987, 0.4629], ["Ga", 0.7484, 0.2673, 0.4515], ["Ga", 0.4948, 0.4744, 0.4519], ["Ga", 0.7816, 0.7602, 0.4581], ["As", 0.1297, 0.36, 0.4042], ["As", 0.3968, 0.1211, 0.4117], ["As", 0.1387, 0.8845, 0.4188], ["As", 0.3716, 0.6307, 0.4174], ["As", 0.6277, 0.3773, 0.4032], ["As", 0.8665, 0.1201, 0.4097], ["As", 0.6329, 0.8664, 0.4116], ["As", 0.8886, 0.6247, 0.4103], ["Ga", 0.9942, 0.2404, 0.3617], ["Ga", 0.2516, 0.0022, 0.3665], ["Ga", 0.0145, 0.7596, 0.3668], ["Ga", 0.2568, 0.506, 0.3647], ["Ga", 0.5017, 0.249, 0.3612], ["Ga", 0.746, 0.9982, 0.3628], ["Ga", 0.4981, 0.7431, 0.3659], ["Ga", 0.7563, 0.5078, 0.3621], ["As", 0.125, 0.125, 0.317], ["As", 0.375, 0.375, 0.317], ["As", 0.125, 0.625, 0.317], ["As", 0.375, 0.875, 0.317], ["As", 0.625, 0.125, 0.317], ["As", 0.875, 0.375, 0.317], ["As", 0.625, 0.625, 0.317], ["As", 0.875, 0.875, 0.317], ["Ga", 0.0, 0.0, 0.2717], ["Ga", 0.25, 0.25, 0.2717], ["Ga", 0.0, 0.5, 0.2717], ["Ga", 0.25, 0.75, 0.2717], ["Ga", 0.5, 0.0, 0.2717], ["Ga", 0.75, 0.25, 0.2717], ["Ga", 0.5, 0.5, 0.2717], ["Ga", 0.75, 0.75, 0.2717], ["As", 0.125, 0.375, 0.2264], ["As", 0.375, 0.125, 0.2264], ["As", 0.125, 0.875, 0.2264], ["As", 0.375, 0.625, 0.2264], ["As", 0.625, 0.375, 0.2264], ["As", 0.875, 0.125, 0.2264], ["As", 0.625, 0.875, 0.2264], ["As", 0.875, 0.625, 0.2264], ["Ga", 0.0, 0.25, 0.1812], ["Ga", 0.25, 0.0, 0.1812], ["Ga", 0.0, 0.75, 0.1812], ["Ga", 0.25, 0.5, 0.1812], ["Ga", 0.5, 0.25, 0.1812], ["Ga", 0.75, 0.0, 0.1812], ["Ga", 0.5, 0.75, 0.1812], ["Ga", 0.75, 0.5, 0.1812], ["As", 0.125, 0.125, 0.1359], ["As", 0.375, 0.375, 0.1359], ["As", 0.125, 0.625, 0.1359], ["As", 0.375, 0.875, 0.1359], ["As", 0.625, 0.125, 0.1359], ["As", 0.875, 0.375, 0.1359], ["As", 0.625, 0.625, 0.1359], ["As", 0.875, 0.875, 0.1359], ["Ga", 0.0028, 0.0021, 0.0867], ["Ga", 0.2471, 0.2508, 0.0891], ["Ga", 0.999, 0.5025, 0.091], ["Ga", 0.2442, 0.7537, 0.0889], ["Ga", 0.4968, 0.0061, 0.0928], ["Ga", 0.7524, 0.2517, 0.0904], ["Ga", 0.5012, 0.4979, 0.0915], ["Ga", 0.7563, 0.7474, 0.0917], ["As", 0.119, 0.3819, 0.0432], ["As", 0.3871, 0.1374, 0.0457], ["As", 0.1344, 0.8834, 0.0376], ["As", 0.3676, 0.6113, 0.0454], ["As", 0.6359, 0.3863, 0.0464], ["As", 0.8729, 0.1338, 0.0402], ["As", 0.6321, 0.8815, 0.0502], ["As", 0.8852, 0.6334, 0.0449], ["Ga", 0.9687, 0.2977, 0.9955], ["Ga", 0.3051, 0.9887, 0.9983], ["Ga", 0.02, 0.7341, 0.9942], ["Ga", 0.2247, 0.5147, 0.9945], ["Ga", 0.5308, 0.2546, 0.0007], ["Ga", 0.7156, 0.0237, 0.9996], ["Ga", 0.4766, 0.773, 0.0203], ["Ga", 0.7673, 0.5034, 0.0006], ["Zr", 0.9803, 0.3678, 0.7915], ["Tb", 0.2635, 0.9571, 0.6652], ["O", 0.6554, 0.1834, 0.7808], ["O", 0.6598, 0.2114, 0.4971], ["O", 0.3824, 0.6488, 0.6445], ["O", 0.8305, 0.2948, 0.5541], ["Tb", 0.2864, 0.7505, 0.5915], ["Tb", 0.5167, 0.4792, 0.6432], ["O", 0.0633, 0.3117, 0.7368], ["O", 0.7269, 0.5748, 0.951], ["O", 0.6183, 0.9569, 0.5099], ["O", 0.1092, 0.0687, 0.6764], ["O", 0.3757, 0.7061, 0.5258], ["O", 0.8715, 0.5758, 0.6668], ["Tb", 0.1073, 0.6853, 0.9003], ["O", 0.1629, 0.7101, 0.7222], ["Tb", 0.5611, 0.7806, 0.5312], ["Zr", 0.244, 0.9837, 0.8969], ["O", 0.6026, 0.1196, 0.9751], ["O", 0.4077, 0.8874, 0.7122], ["O", 0.9953, 0.5068, 0.9033], ["Tb", 0.4792, 0.157, 0.9142], ["Tb", 0.5307, 0.7917, 0.6599], ["O", 0.852, 0.3687, 0.8432], ["O", 0.4893, 0.6338, 0.8906], ["O", 0.2199, 0.132, 0.7605], ["O", 0.5166, 0.9547, 0.7896], ["O", 0.6415, 0.4245, 0.8771], ["O", 0.6765, 0.8814, 0.692], ["O", 0.6827, 0.1062, 0.5982], ["O", 0.5904, 0.4064, 0.7063], ["O", 0.0071, 0.8079, 0.8515], ["O", 0.8564, 0.3914, 0.9709], ["O", 0.2303, 0.5315, 0.8747], ["Tb", 0.9802, 0.0127, 0.8306], ["O", 0.0591, 0.5422, 0.7974], ["Tb", 0.7593, 0.0805, 0.5324], ["O", 0.9429, 0.086, 0.5057], ["O", 0.1512, 0.3379, 0.8271], ["O", 0.6063, 0.1307, 0.6839], ["Tb", 0.758, 0.4986, 0.5254], ["O", 0.1005, 0.2857, 0.5748], ["Tb", 0.4814, 0.0816, 0.7341], ["O", 0.8621, 0.3802, 0.4746], ["Zr", 0.7747, 0.6578, 0.6173], ["O", 0.8278, 0.2999, 0.6596], ["O", 0.7, 0.4782, 0.5959], ["O", 0.2748, 0.4569, 0.7483], ["Tb", 0.4906, 0.1155, 0.6222], ["O", 0.8436, 0.0659, 0.7116], ["O", 0.1745, 0.0784, 0.8481], ["O", 0.3641, 0.1304, 0.6782], ["O", 0.0795, 0.45, 0.4999], ["O", 0.6362, 0.8702, 0.8829], ["Tb", 0.1973, 0.4333, 0.6082], ["O", 0.6347, 0.4407, 0.7899], ["O", 0.1893, 0.8728, 0.5384], ["Tb", 0.973, 0.4132, 0.6845], ["Tb", 0.6131, 0.5961, 0.8372], ["Tb", 0.4387, 0.7765, 0.7678], ["O", 0.5732, 0.4665, 0.5049], ["O", 0.8688, 0.8064, 0.6348], ["Tb", 0.0169, 0.7175, 0.6723], ["O", 0.4234, 0.4951, 0.8183], ["O", 0.9177, 0.0868, 0.6064], ["Zr", 0.0729, 0.1515, 0.6188], ["Tb", 0.4182, 0.4514, 0.8998], ["O", 0.6273, 0.703, 0.7768], ["Tb", 0.2497, 0.2755, 0.7073], ["Tb", 0.0273, 0.731, 0.5361], ["Zr", 0.7358, 0.2934, 0.6058], ["O", 0.4157, 0.9119, 0.6188], ["O", 0.3497, 0.4362, 0.566], ["Tb", 0.0093, 0.2701, 0.5165], ["O", 0.1184, 0.5424, 0.6641], ["Zr", 0.9552, 0.0576, 0.9443], ["O", 0.4074, 0.2633, 0.7661], ["Tb", 0.7256, 0.2454, 0.7192], ["Zr", 0.2755, 0.5878, 0.6965], ["Zr", 0.2421, 0.5369, 0.8102], ["Zr", 0.471, 0.4349, 0.757], ["Tb", 0.7376, 0.5815, 0.7273], ["O", 0.1989, 0.171, 0.4978], ["O", 0.5492, 0.3037, 0.6063], ["O", 0.0979, 0.9718, 0.9347], ["O", 0.3643, 0.3738, 0.4771], ["Zr", 0.6236, 0.9989, 0.8377], ["O", 0.3616, 0.2661, 0.8703], ["O", 0.8746, 0.6266, 0.5627], ["O", 0.8866, 0.0297, 0.8894], ["O", 0.3789, 0.9327, 0.494], ["Zr", 0.2726, 0.0472, 0.5364], ["O", 0.0247, 0.2292, 0.9445], ["Tb", 0.7939, 0.8892, 0.7485], ["O", 0.9982, 0.9303, 0.7673], ["O", 0.2635, 0.7083, 0.8015], ["Zr", 0.8147, 0.4941, 0.9035], ["O", 0.6274, 0.1611, 0.8669], ["O", 0.6299, 0.7582, 0.5952], ["O", 0.3139, 0.0726, 0.9474], ["O", 0.1635, 0.6089, 0.5715], ["O", 0.7838, 0.638, 0.8689], ["O", 0.4867, 0.3231, 0.9502], ["O", 0.1443, 0.6422, 0.9728], ["O", 0.8991, 0.8464, 0.4881], ["Zr", 0.6905, 0.3049, 0.8301], ["O", 0.9582, 0.7549, 0.9406], ["Tb", 0.7885, 0.9947, 0.6484], ["O", 0.698, 0.68, 0.4997], ["Tb", 0.0536, 0.7413, 0.7818], ["O", 0.6403, 0.6252, 0.6668], ["O", 0.1138, 0.3004, 0.6552], ["O", 0.8903, 0.7207, 0.739], ["O", 0.2628, 0.4274, 0.9479], ["O", 0.147, 0.6835, 0.487], ["Tb", 0.2571, 0.5355, 0.5108], ["Tb", 0.0256, 0.1053, 0.7366], ["Tb", 0.4758, 0.318, 0.5359], ["O", 0.3362, 0.4216, 0.6663], ["O", 0.9567, 0.186, 0.7981], ["O", 0.1607, 0.8103, 0.6383], ["O", 0.4157, 0.136, 0.5542], ["O", 0.2119, 0.0572, 0.597], ["O", 0.8529, 0.4143, 0.7446], ["O", 0.818, 0.9507, 0.9633], ["Tb", 0.1279, 0.3735, 0.9017], ["O", 0.4367, 0.6077, 0.73], ["O", 0.4272, 0.99, 0.878], ["Zr", 0.2674, 0.2104, 0.8153], ["Tb", 0.8307, 0.8222, 0.8942], ["Tb", 0.4618, 0.8108, 0.9095], ["O", 0.7814, 0.9482, 0.8162], ["O", 0.4108, 0.8634, 0.9786], ["O", 0.2661, 0.8112, 0.8991]]}, "structure_after_r2scan": {"lattice_angstrom": [[11.336, 0.0, 0.0], [0.0, 11.336, 0.0], [0.0, 0.0, 31.289]], "sites_fractional": [["Ga", 0.9602, 0.9816, 0.4585], ["Ga", 0.2571, 0.2559, 0.4488], ["Ga", 0.9829, 0.4717, 0.448], ["Ga", 0.2476, 0.8026, 0.4832], ["Ga", 0.4993, 0.9874, 0.4611], ["Ga", 0.7381, 0.2678, 0.4483], ["Ga", 0.4835, 0.4757, 0.4496], ["Ga", 0.7668, 0.7614, 0.4548], ["As", 0.1212, 0.3651, 0.4027], ["As", 0.3891, 0.1237, 0.4106], ["As", 0.1293, 0.8882, 0.4171], ["As", 0.3662, 0.632, 0.4149], ["As", 0.6197, 0.3811, 0.4011], ["As", 0.8609, 0.1216, 0.4081], ["As", 0.6225, 0.8701, 0.4094], ["As", 0.8811, 0.6269, 0.4088], ["Ga", 0.9921, 0.2395, 0.3612], ["Ga", 0.2497, 0.0019, 0.3659], ["Ga", 0.0119, 0.7584, 0.3665], ["Ga", 0.2547, 0.5052, 0.3641], ["Ga", 0.499, 0.2475, 0.3607], ["Ga", 0.7427, 0.9962, 0.3621], ["Ga", 0.4955, 0.7419, 0.3648], ["Ga", 0.7543, 0.5069, 0.3616], ["As", 0.125, 0.125, 0.317], ["As", 0.375, 0.375, 0.317], ["As", 0.125, 0.625, 0.317], ["As", 0.375, 0.875, 0.317], ["As", 0.625, 0.125, 0.317], ["As", 0.875, 0.375, 0.317], ["As", 0.625, 0.625, 0.317], ["As", 0.875, 0.875, 0.317], ["Ga", 0.0, 0.0, 0.2717], ["Ga", 0.25, 0.25, 0.2717], ["Ga", 0.0, 0.5, 0.2717], ["Ga", 0.25, 0.75, 0.2717], ["Ga", 0.5, 0.0, 0.2717], ["Ga", 0.75, 0.25, 0.2717], ["Ga", 0.5, 0.5, 0.2717], ["Ga", 0.75, 0.75, 0.2717], ["As", 0.125, 0.375, 0.2264], ["As", 0.375, 0.125, 0.2264], ["As", 0.125, 0.875, 0.2264], ["As", 0.375, 0.625, 0.2264], ["As", 0.625, 0.375, 0.2264], ["As", 0.875, 0.125, 0.2264], ["As", 0.625, 0.875, 0.2264], ["As", 0.875, 0.625, 0.2264], ["Ga", 0.0, 0.25, 0.1812], ["Ga", 0.25, 0.0, 0.1812], ["Ga", 0.0, 0.75, 0.1812], ["Ga", 0.25, 0.5, 0.1812], ["Ga", 0.5, 0.25, 0.1812], ["Ga", 0.75, 0.0, 0.1812], ["Ga", 0.5, 0.75, 0.1812], ["Ga", 0.75, 0.5, 0.1812], ["As", 0.125, 0.125, 0.1359], ["As", 0.375, 0.375, 0.1359], ["As", 0.125, 0.625, 0.1359], ["As", 0.375, 0.875, 0.1359], ["As", 0.625, 0.125, 0.1359], ["As", 0.875, 0.375, 0.1359], ["As", 0.625, 0.625, 0.1359], ["As", 0.875, 0.875, 0.1359], ["Ga", 0.0017, 0.0008, 0.0866], ["Ga", 0.2465, 0.2504, 0.0889], ["Ga", 0.9976, 0.5016, 0.0899], ["Ga", 0.2427, 0.7533, 0.0884], ["Ga", 0.4962, 0.0053, 0.0927], ["Ga", 0.7504, 0.2532, 0.0908], ["Ga", 0.5004, 0.4977, 0.0909], ["Ga", 0.7565, 0.7457, 0.0911], ["As", 0.1128, 0.3739, 0.0423], ["As", 0.3824, 0.1312, 0.0449], ["As", 0.1282, 0.8782, 0.036], ["As", 0.3621, 0.6064, 0.0444], ["As", 0.6326, 0.3828, 0.0453], ["As", 0.8673, 0.1302, 0.0419], ["As", 0.6288, 0.8783, 0.0502], ["As", 0.8791, 0.6276, 0.0425], ["Ga", 0.963, 0.2825, 0.9941], ["Ga", 0.2982, 0.9821, 0.9973], ["Ga", 0.0126, 0.7272, 0.9913], ["Ga", 0.2148, 0.5085, 0.9939], ["Ga", 0.5279, 0.2447, 0.0013], ["Ga", 0.7135, 0.0196, 0.0002], ["Ga", 0.4716, 0.7699, 0.0212], ["Ga", 0.7646, 0.493, 0.997], ["Zr", 0.9637, 0.3547, 0.7902], ["Tb", 0.2473, 0.945, 0.6679], ["O", 0.6332, 0.162, 0.7754], ["O", 0.6441, 0.2077, 0.4915], ["O", 0.3532, 0.6411, 0.6389], ["O", 0.8116, 0.2868, 0.5514], ["Tb", 0.2658, 0.7553, 0.5883], ["Tb", 0.4918, 0.4726, 0.6376], ["O", 0.0439, 0.2998, 0.735], ["O", 0.7203, 0.556, 0.9461], ["O", 0.602, 0.9513, 0.5068], ["O", 0.1107, 0.081, 0.6772], ["O", 0.355, 0.7082, 0.5216], ["O", 0.8528, 0.5684, 0.6626], ["Tb", 0.1024, 0.6707, 0.8977], ["O", 0.1432, 0.7101, 0.7172], ["Tb", 0.5437, 0.7732, 0.5275], ["Zr", 0.2403, 0.9676, 0.895], ["O", 0.6003, 0.1124, 0.974], ["O", 0.3846, 0.8639, 0.7129], ["O", 0.9893, 0.4858, 0.8994], ["Tb", 0.4716, 0.1454, 0.9144], ["Tb", 0.5032, 0.7734, 0.6608], ["O", 0.8289, 0.3532, 0.8402], ["O", 0.4793, 0.6164, 0.8883], ["O", 0.1991, 0.1201, 0.7607], ["O", 0.5124, 0.9221, 0.788], ["O", 0.6141, 0.4015, 0.8727], ["O", 0.629, 0.8945, 0.6971], ["O", 0.6656, 0.1026, 0.5925], ["O", 0.5696, 0.4003, 0.7011], ["O", 0.9963, 0.7916, 0.849], ["O", 0.8538, 0.3784, 0.9686], ["O", 0.2252, 0.5131, 0.8716], ["Tb", 0.9751, 0.9994, 0.8304], ["O", 0.0407, 0.5281, 0.7942], ["Tb", 0.7422, 0.0783, 0.5281], ["O", 0.9319, 0.0825, 0.5043], ["O", 0.1379, 0.3268, 0.824], ["O", 0.6063, 0.1286, 0.6744], ["Tb", 0.7449, 0.4961, 0.5231], ["O", 0.0846, 0.2805, 0.5728], ["Tb", 0.5018, 0.0312, 0.7259], ["O", 0.8502, 0.3806, 0.4716], ["Zr", 0.7515, 0.6525, 0.6151], ["O", 0.8109, 0.2957, 0.6572], ["O", 0.6825, 0.471, 0.5921], ["O", 0.2537, 0.4593, 0.7434], ["Tb", 0.4709, 0.107, 0.6177], ["O", 0.824, 0.0511, 0.7116], ["O", 0.168, 0.0622, 0.8473], ["O", 0.3626, 0.1108, 0.679], ["O", 0.064, 0.4515, 0.4988], ["O", 0.6263, 0.8409, 0.8815], ["Tb", 0.1808, 0.4318, 0.6054], ["O", 0.6109, 0.4148, 0.7856], ["O", 0.1686, 0.8746, 0.5333], ["Tb", 0.9574, 0.4064, 0.6825], ["Tb", 0.6017, 0.5768, 0.8345], ["Tb", 0.4185, 0.7467, 0.7695], ["O", 0.5601, 0.4669, 0.5023], ["O", 0.8299, 0.8042, 0.6373], ["Tb", 0.9933, 0.715, 0.6692], ["O", 0.4126, 0.5328, 0.805], ["O", 0.9053, 0.0805, 0.6098], ["Zr", 0.0617, 0.1474, 0.6175], ["Tb", 0.4114, 0.4365, 0.9026], ["O", 0.6175, 0.6815, 0.7723], ["Tb", 0.234, 0.2539, 0.7051], ["Tb", 0.0115, 0.7301, 0.532], ["Zr", 0.7169, 0.2866, 0.6038], ["O", 0.3957, 0.9031, 0.6195], ["O", 0.3386, 0.4358, 0.564], ["Tb", 0.9927, 0.2687, 0.5144], ["O", 0.0972, 0.5416, 0.6596], ["Zr", 0.9512, 0.0383, 0.9428], ["O", 0.3759, 0.2753, 0.7683], ["Tb", 0.7001, 0.2521, 0.7171], ["Zr", 0.2519, 0.5815, 0.6929], ["Zr", 0.2225, 0.5225, 0.8073], ["Zr", 0.4504, 0.434, 0.7514], ["Tb", 0.7225, 0.5728, 0.7237], ["O", 0.1828, 0.1736, 0.494], ["O", 0.5298, 0.2971, 0.6027], ["O", 0.0927, 0.95, 0.9306], ["O", 0.3522, 0.3764, 0.4735], ["Zr", 0.6053, 0.9727, 0.8385], ["O", 0.3464, 0.2582, 0.871], ["O", 0.8546, 0.6304, 0.5602], ["O", 0.8771, 0.0118, 0.8888], ["O", 0.3602, 0.9344, 0.4896], ["Zr", 0.2541, 0.0474, 0.5321], ["O", 0.019, 0.2104, 0.9438], ["Tb", 0.7751, 0.8786, 0.7493], ["O", 0.979, 0.9188, 0.7657], ["O", 0.2302, 0.6949, 0.7992], ["Zr", 0.8114, 0.4726, 0.8997], ["O", 0.6118, 0.1402, 0.8637], ["O", 0.6021, 0.7444, 0.5923], ["O", 0.3063, 0.0607, 0.9453], ["O", 0.1463, 0.6091, 0.5673], ["O", 0.7796, 0.6136, 0.8642], ["O", 0.479, 0.3119, 0.9513], ["O", 0.137, 0.6345, 0.9703], ["O", 0.886, 0.8467, 0.4836], ["Zr", 0.6677, 0.2832, 0.8268], ["O", 0.9492, 0.7393, 0.9375], ["Tb", 0.7614, 0.9981, 0.6482], ["O", 0.6832, 0.6769, 0.4948], ["Tb", 0.0356, 0.728, 0.7794], ["O", 0.6218, 0.6171, 0.6637], ["O", 0.0995, 0.2991, 0.6526], ["O", 0.8714, 0.7119, 0.7348], ["O", 0.253, 0.4192, 0.9478], ["O", 0.131, 0.6819, 0.4818], ["Tb", 0.2437, 0.5366, 0.5083], ["Tb", 0.0027, 0.0957, 0.7352], ["Tb", 0.4629, 0.3153, 0.5327], ["O", 0.3163, 0.4119, 0.6632], ["O", 0.9418, 0.1732, 0.798], ["O", 0.1322, 0.8152, 0.6332], ["O", 0.4016, 0.1306, 0.5485], ["O", 0.2019, 0.0574, 0.5939], ["O", 0.8355, 0.4053, 0.7428], ["O", 0.8168, 0.9412, 0.966], ["Tb", 0.1267, 0.3528, 0.9004], ["O", 0.4221, 0.6056, 0.7198], ["O", 0.4261, 0.972, 0.8771], ["Zr", 0.2566, 0.1997, 0.8127], ["Tb", 0.8229, 0.8004, 0.8893], ["Tb", 0.4544, 0.7904, 0.9111], ["O", 0.7685, 0.9264, 0.8177], ["O", 0.4034, 0.8565, 0.9789], ["O", 0.2622, 0.794, 0.8955]]}, "definitions": "The barrier for holes is the channel's valence edge less the insulator's, and that for electrons is the insulator's conduction edge less the channel's. By our own rule, the glass's valence edge passes over one filled level for every 20 anions, which in oxides usually puts it 0.2 to 0.7 eV under the highest, and with nitrogen can put it further. Its conduction edge passes over up to as many empty levels that are spread over fewer than ten atoms.", "run_times": ["r²SCAN and HSE06 on the channel's crystal in our DFT code (8 atoms): 46 s on 16 vCPUs (Intel Xeon).", "melt, quench and vibrations of the glass with PET-MAD, 6 runs (98 atoms): 1,712 to 2,643 s each on 4 vCPUs (AMD EPYC).", "r²SCAN relaxation of the glass in our DFT code, 6 runs (98 atoms): 150 to 511 s each on 16 vCPUs (AMD EPYC, Intel Xeon).", "levels of the glass in our DFT code, once with HSE06 and twice with dielectric-dependent PBE0, 6 runs (98 atoms): 192 to 451 s each on 16 vCPUs (AMD EPYC, Intel Xeon).", "melt and quench of the insulator on the channel with PET-MAD, 10 runs (222 atoms): 500 to 1,130 s each on 16 vCPUs (AMD EPYC, Intel Xeon).", "r²SCAN relaxation of the stack in our DFT code, 10 runs (222 atoms): 287 to 617 s each on 16 vCPUs (AMD EPYC, Intel Xeon)."]}